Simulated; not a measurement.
{"formula": "Hf4SiC2As", "space_group": "P-6m2", "property": "optical response and colour of a metal", "method": {"name": "r²SCAN", "program": "our DFT code", "known_error": "In our tests on 21 metals, its reflectance near 633 nm missed the measured one by 4 percentage points in the median, but by 19 to 28 in copper, TiN and AuAl₂, and in an earlier test by 38 in VN."}, "notes": ["The spectrum is that of independent particles, without local fields or spin–orbit coupling. The free electrons' damping isn't calculated, but taken as 0.1 eV. The transitions between bands are smeared by 0.1 eV, and their lifetimes, which would smooth peaks and dips, are left out.", "A reflectance is a flat surface's at normal incidence, and the colour is that of its mirror reflection in daylight. They and ε are means over polarisations. The film is free-standing and has that mean ε, and the sunlight is AM1.5G. The sphere is far smaller than the wavelength, and a value for a range is a mean over photon energy. The dip is the lowest clear local minimum from 390 to 750 nm, and its place is only rough.", "The lowest plasmon is taken as the first energy at which ε₁ rises through zero with an ε₂ under 2, or under 5 if that zero is sharp. The strongest peak of energy loss can lie far higher. Over 8 eV ε₁ often grazes zero, so the plasmon can be many eV wide, and another zero could have counted. Its energy hasn't been tested against measurement."], "structure": {"cell": {"a": 3.36, "c": 12.809}, "sites": [["Hf", "2g", 0, 0, 0.3527], ["Hf", "2h", "1/3", "2/3", 0.1583], ["Si", "1a", 0, 0, 0], ["C", "2i", "2/3", "1/3", 0.256], ["As", "1d", "1/3", "2/3", 0.5]], "relaxed_in": "r²SCAN", "starting_structure": "a calculated one from the Open Quantum Materials Database"}, "values": {"unscreened_plasma_energy_of_free_electrons_eV": 3.55, "least_unscreened_plasma_energy_over_polarisations_eV": 2.12, "polarisation_of_plasmon_and_onset": "across c", "lowest_plasmon_eV": 20.06, "interband_onset_eV": null, "reflectance_percent": {"450 nm": 48, "550 nm": 48, "633 nm": 53, "650 nm": 54}, "permittivity_at_633_nm": {"ε1": -0.53, "ε2": 19}, "dip_in_reflectance": {"wavelength_nm": 410, "reflectance_percent": 41}, "interband_ε2": {"0.5 eV": 54, "0.75 eV": 33, "1 eV": 23, "1.25 eV": 21, "1.5 eV": 24, "2 eV": 18, "3 eV": 12, "5 eV": 8.6}, "plasmonic_quality_−ε1/ε2_at_633_nm": 0.03, "colour_CIELAB": {"L*": 75, "a*": 3, "b*": 2, "C*": 4}, "sunlight_absorbed_by_an_opaque_piece_percent": 47, "daylight_through_a_10_nm_film_percent": 29, "width_of_hyperbolic_range_eV": 0.0, "absorption_of_a_small_sphere_in_water_um2_per_um3": {"400 to 700 nm": 14, "700 to 1350 nm": 5.4}, "mean_interband_ε2_from_800_to_2500_nm": 28}, "ground_state": {"method": "r²SCAN", "program": "our DFT code", "energy_above_hull_meV_per_atom": 87, "magnetic_order": "none"}, "repeats": [{"of": "a metal's optical spectrum", "report": ["Where the record gives no value, any figure that this repeat has for it isn't a value either.", "Optical spectrum by independent particles, in VASP with r²SCAN, on the structure that r²SCAN relaxed in our DFT code, without local fields or spin–orbit coupling. It takes from our DFT code what the highest bands add to ε₁. The free electrons' damping isn't calculated, but taken as 0.1 eV. VASP smears the transitions by 0.21 eV, against 0.1 in our DFT code, so more of the lowest ones' absorption can show at 0.5 eV.", "The free electrons' plasma energy is 3.57 eV (4.1 across c and 2.1 along c). The plasmon is given for light polarised across c, where the crystal conducts best. That polarisation's ε₁ first rises through zero at 0.97 eV, but with an ε₂ of 25 that is too damped to count as a plasmon. The lowest zero that is sharp, or has little loss, is the plasmon at 19.51 eV.", "The transitions between bands give a mean ε₂ of 46 at 0.5 eV, 24 at 1 eV, 18 at 2 eV, 13 at 3 eV and 8.6 at 5 eV. For light polarised across c, their ε₂ is already over 1 at 0.3 eV, the lowest energy that is looked at, so no onset is given. A clear window, in which it stays under 1 just above the plasmon, is looked for only where the plasmon lies under 5 eV.", "At 633 nm (1.96 eV) the mean ε is 0.02 + 19i, which carries no surface plasmon at this wavelength, so that the quality −ε₁/ε₂ counts as 0, and a flat surface reflects 53%, as a mean over polarisations. By axis, ε is −3.7 + 22i across c and 7.4 + 13i along c. By axis it reflects 59% across c and 41% along c, a contrast of 17 points by the unrounded values.", "It reflects 46% at 450 nm, 49% at 550 nm and 53% at 650 nm. In daylight that is a lightness L* of 75, with a* = 2 (red is positive and green negative) and b* = 3 (yellow is positive and blue negative), for a chroma of 4.", "An opaque piece absorbs 47% of sunlight (AM1.5G), and a free film 10 nm thick, with its ε averaged over directions, would pass 28% of daylight.", "A sphere of it in water, far smaller than the wavelength, has a cross-section for absorption, in μm² for each μm³, of 15 from 400 to 700 nm and 5.3 from 700 to 1350 nm, as means over photon energy. It has no strong, clear peak between 0.5 and 5 eV, but rises to 52 by 5 eV. The sphere's plasmon needs ε₁ near −3.5 and a small ε₂.", "From 800 to 2500 nm the transitions between bands give a mean ε₂ of 28. Within that range their ε₂ is 46 at 0.5 eV, 33 at 0.75 eV, 24 at 1 eV, 22 at 1.25 eV and 24 at 1.5 eV.", "From 1.78 eV to 2.76 eV, ε₁ is negative for one polarisation and positive for another, and that is the widest of several such stretches. But to count as hyperbolic it has to be larger in size than ε₂ in both, and no such range is 0.05 eV wide. Within that stretch it comes nearest at 1.98 eV, where ε is −3.6 + 21i across c and 7.6 + 13i along c.", "These values are from the mean of the spectra on several k-meshes, whose plasma energies are 3.6, 3.6 and 3.6 eV."]}], "notes_on_the_results": {"notes": ["The free electrons' plasma energy is 3.55 eV (4.1 across c and 2.1 along c). The plasmon is given for light polarised across c, where the crystal conducts best. That polarisation's ε₁ first rises through zero at 0.96 eV, but with an ε₂ of 24 that is too damped to count as a plasmon. The lowest zero that is sharp, or has little loss, is the plasmon at 20.06 eV.", "For light polarised across c, the ε₂ of the transitions between bands is already over 1 at 0.3 eV, the lowest energy that is looked at, so no onset is given. A clear window, in which it stays under 1 just above the plasmon, is looked for only where the plasmon lies under 5 eV.", "At 633 nm, by axis, ε is −4.8 + 22i across c and 8.0 + 13i along c. Depending on the polarisation, it reflects 60% across c and 41% along c, a contrast of 19 points.", "Between 0.5 and 5 eV, a small sphere of it in water absorbs with its most prominent peak at 2.92 eV, where its cross-section for each volume is 22 μm² per μm³ and ε is 0.93 + 11i for the polarisation that absorbs most. By 5 eV that cross-section has risen further, to 52. The sphere's plasmon needs ε₁ near −3.5 and a small ε₂.", "From 1.77 eV to 2.86 eV, ε₁ is negative for one polarisation and positive for another, and that is the widest of several such stretches. But to count as hyperbolic it has to be larger in size than ε₂ in both, and no such range is 0.05 eV wide. Within that stretch it comes nearest at 2.00 eV, where ε is −4.5 + 21i across c and 8.1 + 13i along c."]}, "run_times": {"this_property": ["Our DFT code, r²SCAN single point with independent-particle optics (8 atoms, 676 k-points, 125 bands, k·p interpolation between the k-points): 81 s on 4 vCPUs (AMD EPYC)."]}}